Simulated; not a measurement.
{"formula": "NbW6Mo5", "space_group": "Immm", "property": "Bader charges", "method": {"name": "r²SCAN, with Bader's analysis of the density", "program": "our DFT code", "known_error": "In our tests on over 100 crystals, our DFT code's and VASP's mean charges of an element differed by 0.01 e in the median, and by about 0.3 e at most, in perchlorates, where our DFT code's match a calculation with all the electrons."}, "notes": ["Sites are numbered by element in the order of the structure's list, and are given only where an element's atoms differ by 0.05 e or more.", "A Bader charge is not an oxidation state: in a salt it's usually smaller, and in an alloy it also counts how the atoms share the space.", "Our own script averages the atoms' charges, and gives any maximum of the density on a bond between two like atoms of a non-metal or metalloid to those atoms.", "Electrons between the atoms, as in an electride, count as an atom's unless the density has a maximum there.", "The values leave out spin–orbit coupling."], "structure": {"cell": {"a": 4.485, "b": 6.337, "c": 13.453}, "sites": [["Nb", "2a", 0, 0, 0], ["W", "4h", 0, 0.2475, 0.5], ["W", "8l", 0, 0.2512, 0.1678], ["Mo", "2d", 0.5, 0, 0.5], ["Mo", "4i", 0, 0, 0.3333], ["Mo", "4j", 0.5, 0, 0.1676]], "relaxed_in": "r²SCAN", "starting_structure": "a calculated one from the Alexandria database"}, "values": {"mean_charges_e": {"Nb": 0.75, "W": -0.17, "Mo": 0.05}, "charges_of_unlike_sites_e": {"W1": -0.22, "W2": -0.14}, "mean_basin_volumes_Å3": {"Nb": 13.5, "W": 17.0, "Mo": 15.2}}, "ground_state": {"method": "r²SCAN", "program": "our DFT code", "energy_above_hull_meV_per_atom": 19, "magnetic_order": "none"}, "run_times": {"this_property": ["Our DFT code, r²SCAN single point with Bader charges (12 atoms, 480 k-points): 25 s on 16 vCPUs (AMD EPYC)."]}}